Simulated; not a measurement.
{"formula": "MgRh2ZnGa2", "space_group": "P-3m1", "property": "electric field gradients and quadrupole couplings", "method": {"name": "r²SCAN", "program": "dft", "known_error": "In our tests on 74 crystals, 83 quadrupole couplings of various elements lay typically 10% from the measured ones, and within 25% four times in five, though small ones can be far off."}, "notes": ["The gradients are for atoms at rest. Vzz is the tensor's principal value of largest size. A coupling is the size of eQVzz/h, for the isotope's tabulated quadrupole moment Q (Stone, IAEA, INDC(NDS)-0833, 2021)."], "caution": "Some of these results are doubtful; see the notes after them.", "values": {"sites": {"Mg": {"Vzz_1e21_V_per_m2": -0.24, "asymmetry": 0.0, "isotope": "25Mg", "quadrupole_coupling_size_MHz": 1.17, "highest_NQR_line_MHz": 0.352}, "Rh": {"Vzz_1e21_V_per_m2": 1.42, "asymmetry": 0.0}, "Zn": {"Vzz_1e21_V_per_m2": 3.87, "asymmetry": 0.0, "isotope": "67Zn", "quadrupole_coupling_size_MHz": 11.4, "highest_NQR_line_MHz": 3.42}, "Ga": {"Vzz_1e21_V_per_m2": 2.08, "asymmetry": 0.0, "Vzz_axis": "along c (towards a neighbouring Rh)", "isotope": "69Ga", "quadrupole_coupling_size_MHz": 8.6, "highest_NQR_line_MHz": 4.3}}}, "structure": {"cell": {"a": 4.317, "c": 5.339}, "sites": [["Mg", "1a", 0, 0, 0], ["Rh", "2d", "1/3", "2/3", 0.3023], ["Zn", "1b", 0, 0, 0.5], ["Ga", "2d", "1/3", "2/3", 0.7895]], "relaxed_in": "r²SCAN", "starting_structure": "a calculated one from the Alexandria database"}, "ground_state": {"method": "r²SCAN", "program": "dft", "energy_above_hull_meV_per_atom": 101, "magnetic_order": "none"}, "notes_on_the_results": {"notes": ["By Löwdin's projections, Ga's p orbital along the axis of Vzz holds 0.84 electrons, and the two across it 0.92 each on average. These counts move charge from anions to cations, so they compare only between sites with like neighbours, and to about 0.03 electron. In our tests an imbalance of under 0.2 electron followed the gradient poorly.", "At Mg, Rh and Zn, a coarser mesh of k-points may change the gradient by up to a quarter, or by 0.04 × 10²¹ V/m² where it is small."]}, "run_times": {"this_property": ["r²SCAN single point with electric field gradients (6 atoms, 5,445 k-points): 15 s on 16 vCPUs (AMD EPYC).", "r²SCAN single point with electric field gradients (6 atoms, 2,304 k-points): 14 s on 4 vCPUs (AMD EPYC).", "r²SCAN single point (6 atoms, 1,152 k-points): 10 s on 4 vCPUs (AMD EPYC).", "Together these used 5.6 vCPU-minutes."]}}